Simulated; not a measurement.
{"formula": "FeCo4Pt", "space_group": "P6/mmm", "property": "magnetic moments under pressure", "method": {"name": "r²SCAN, from cells of slightly less and more volume with the shape and atoms relaxed, at 0 K", "program": "dft", "known_error": "In our tests of r²SCAN on three strongly magnetic metals, the net moment's fall with pressure was within 12% of the measured one in two of them, but three times too small in YFe₂, and in 29 crystals whose d ln m/d ln V was 1 or more, another meta-GGA found no magnetic order in half, and typically differed by a factor of two in the rest."}, "notes": ["The values leave out spin–orbit coupling.", "The remaining notes are on the crystal's structure and ground state.", "r²SCAN puts the magnetic metals Cr, Fe and Co too low in energy beside many of their compounds, so one that has been made can seem unstable, most of all where that element is among its competing phases.", "r²SCAN can give a metal moments that are too large, or that the real one lacks, and can choose the wrong order."], "caution": "Some of these results are doubtful; see the notes after them.", "values": {"log_moment_slope_with_log_volume": 0.5, "hydrostatic_bulk_modulus_GPa": 198}, "structure": {"cell": {"a": 4.051, "c": 5.04}, "sites": [["Fe", "1a", 0, 0, 0], ["Co", "4h", "1/3", "2/3", 0.2328], ["Pt", "1b", 0, 0, 0.5]], "relaxed_in": "r²SCAN", "starting_structure": "a calculated one from the Alexandria database"}, "ground_state": {"method": "r²SCAN", "program": "dft", "energy_above_hull_meV_per_atom": 94, "magnetic_order": "ferromagnetic"}, "notes_on_the_results": {"notes": ["With 2% less and more volume (steps of 0.02 in ln V), and the shape and atoms relaxed, in the same magnetic order, the pressure changes by +4.18 and −3.73 GPa, which is a bulk modulus of 198 GPa. Each 1% of volume changes a by 0.35% and c by 0.29%.", "The integral of the spin density's size, which is 2.04 μB per atom, changes by −1.04% when squeezed and by +0.94% when stretched, so d ln m/d ln V is 0.50. The net moment changes by −0.103 and +0.095 μB per formula unit.", "Its elastic constants didn't settle whether the structure is mechanically stable, and these results are for it with its symmetry kept."]}, "run_times": {"this_property": ["r²SCAN relaxation in a fixed cell, 7 runs (6 atoms, 1,440 k-points, spin-polarised): from 10 s (1 step) to 31 s (3 steps) on 16 vCPUs (Intel Xeon), summing to 2.4 min."]}}